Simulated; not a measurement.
{"formula": "Zn2VN3", "space_group": "Cmc2_1", "property": "Raman spectrum", "method": {"name": "harmonic modes at Γ, from force constants, Born charges and Raman tensors by perturbation theory in r²SCAN, with Placzek's formula for a powder's areas at 532 nm and 300 K, off resonance", "program": "The DFT code, with our own scripts for the modes, their symmetries and their areas", "known_error": "In our tests on 40 insulators, half of 110 measured Raman lines were met within 1.4%, and nine in ten within 7%; the line of largest area was the one that is measured strongest in 8 of 10 crystals (whose spectra we took from memory), and no efficiency was set against a measured one."}, "notes": ["Strongest means of largest area. Widths aren't calculated, and a narrow line may stand taller.", "Only a few kinds of bond are examined in naming a mode's motion, so it may also stretch others.", "Stability away from Γ wasn't calculated.", "The remaining notes are on the crystal's structure and ground state.", "The gap in r²SCAN is typically 20 to 30% too narrow, by our tests."], "caution": "Some of these results are doubtful; see the notes after them.", "values": {"lines_allowed_by_symmetry": 33, "strongest_line_cm-1": 835, "strongest_line_percent_of_area": 46, "strongest_line_efficiency_1e-9_per_cm_per_sr": 2500, "total_efficiency_1e-9_per_cm_per_sr": 5500, "lines": [{"frequency_cm-1": 113, "symmetry": "A2", "area_percent_of_strongest": 1, "kinetic_energy_and_motion": "Zn 84%"}, {"frequency_cm-1": 119, "symmetry": "A1", "area_percent_of_strongest": 1, "kinetic_energy_and_motion": "Zn 80%"}, {"frequency_cm-1": 149, "symmetry": "A2", "area_percent_of_strongest": "<1", "kinetic_energy_and_motion": "Zn 96%"}, {"frequency_cm-1": 150, "symmetry": "B1", "area_percent_of_strongest": 2, "kinetic_energy_and_motion": "Zn 95%"}, {"frequency_cm-1": 167, "symmetry": "B2", "area_percent_of_strongest": "<1", "kinetic_energy_and_motion": "Zn 93%"}, {"frequency_cm-1": 177, "symmetry": "A2", "area_percent_of_strongest": 1, "kinetic_energy_and_motion": "Zn 85%"}, {"frequency_cm-1": 185, "symmetry": "A1", "area_percent_of_strongest": 2, "kinetic_energy_and_motion": "Zn 94%"}, {"frequency_cm-1": 189, "symmetry": "B1", "area_percent_of_strongest": "<1", "kinetic_energy_and_motion": "Zn 94%"}, {"frequency_cm-1": 192, "symmetry": "B2", "area_percent_of_strongest": 1, "kinetic_energy_and_motion": "Zn 82%"}, {"frequency_cm-1": 204, "symmetry": "A1", "area_percent_of_strongest": 1, "kinetic_energy_and_motion": "V 46%, Zn 40%"}, {"frequency_cm-1": 248, "symmetry": "B2", "area_percent_of_strongest": 3, "kinetic_energy_and_motion": "Zn 49%, V 34%, N 17%"}, {"frequency_cm-1": 255, "symmetry": "B1", "area_percent_of_strongest": "<1", "kinetic_energy_and_motion": "Zn 44%, V 36%, N 21%"}, {"frequency_cm-1": 278, "symmetry": "A2", "area_percent_of_strongest": "<1", "kinetic_energy_and_motion": "V 55%, N 23%, Zn 22%"}, {"frequency_cm-1": 304, "symmetry": "A1", "area_percent_of_strongest": 3, "kinetic_energy_and_motion": "V 60%, N 24%, Zn 16%"}, {"frequency_cm-1": 342, "symmetry": "B2", "area_percent_of_strongest": 2, "kinetic_energy_and_motion": "V 66%, N 24%"}, {"frequency_cm-1": 416, "symmetry": "A2", "area_percent_of_strongest": "<1", "kinetic_energy_and_motion": "N 94%"}, {"frequency_cm-1": 435, "symmetry": "A1", "area_percent_of_strongest": 1, "kinetic_energy_and_motion": "N 84%"}, {"frequency_cm-1": 455, "symmetry": "B1", "area_percent_of_strongest": 2, "kinetic_energy_and_motion": "N 97%"}, {"frequency_cm-1": 465, "symmetry": "B1", "area_percent_of_strongest": 6, "kinetic_energy_and_motion": "N 94%"}, {"frequency_cm-1": 478, "symmetry": "A2", "area_percent_of_strongest": "<1", "kinetic_energy_and_motion": "N 96%"}, {"frequency_cm-1": 480, "symmetry": "B2", "area_percent_of_strongest": 3, "kinetic_energy_and_motion": "N 88%"}, {"frequency_cm-1": 499, "symmetry": "A2", "area_percent_of_strongest": 2, "kinetic_energy_and_motion": "N 96%"}, {"frequency_cm-1": 505, "symmetry": "B1", "area_percent_of_strongest": 3, "kinetic_energy_and_motion": "N 90%"}, {"frequency_cm-1": 534, "symmetry": "A1", "area_percent_of_strongest": 9, "kinetic_energy_and_motion": "N 87%"}, {"frequency_cm-1": 534, "symmetry": "B2", "area_percent_of_strongest": 5, "kinetic_energy_and_motion": "N 94%"}, {"frequency_cm-1": 563, "symmetry": "A1", "area_percent_of_strongest": 2, "kinetic_energy_and_motion": "N 86%; stretches V–N"}, {"frequency_cm-1": 610, "symmetry": "A1", "area_percent_of_strongest": 22, "kinetic_energy_and_motion": "N 82%, V 17%; stretches V–N"}, {"frequency_cm-1": 626, "symmetry": "B2", "area_percent_of_strongest": 11, "kinetic_energy_and_motion": "N 75%, V 25%; stretches V–N"}, {"frequency_cm-1": 665, "symmetry": "B2", "area_percent_of_strongest": 2, "kinetic_energy_and_motion": "N 77%, V 23%; stretches V–N"}, {"frequency_cm-1": 727, "symmetry": "B1", "area_percent_of_strongest": "<1", "kinetic_energy_and_motion": "N 73%, V 27%; stretches V–N"}, {"frequency_cm-1": 731, "symmetry": "A2", "area_percent_of_strongest": "<1", "kinetic_energy_and_motion": "N 73%, V 27%; stretches V–N"}, {"frequency_cm-1": 826, "symmetry": "B2", "area_percent_of_strongest": 28, "kinetic_energy_and_motion": "N 99%; stretches V–N"}, {"frequency_cm-1": 835, "symmetry": "A1", "area_percent_of_strongest": 100, "kinetic_energy_and_motion": "N 89%; stretches V–N"}], "optical_modes_by_where_symmetry_allows_them": {"Raman": "8A2", "Raman and infrared": "9A1 + 7B1 + 9B2"}, "mean_electronic_permittivity": 8.07}, "structure": {"cell": {"a": 9.475, "b": 5.555, "c": 5.225}, "sites": [["Zn", "8b", 0.1665, 0.1642, 0], ["V", "4a", 0, 0.337, 0.4885], ["N", "4a", 0, 0.3548, 0.8453], ["N", "8b", 0.1524, 0.1803, 0.3869]], "relaxed_in": "r²SCAN", "starting_structure": "a calculated one from the Materials Project"}, "ground_state": {"method": "r²SCAN", "program": "dft", "energy_above_hull_meV_per_atom": 0, "magnetic_order": "none"}, "notes_on_the_results": {"notes": ["In the vibration at 835 cm⁻¹, with the largest move of an atom taken as 0.1 Å, the first-order changes of length include 0.00 to +0.11 Å for V–N (1.77 to 1.87 Å long, and changing most at 1.77) and −0.04 to −0.01 Å for Zn–N (2.01 to 2.06 Å long, and changing most at 2.01).", "For the three strongest lines, the sites with at least 15% of the kinetic energy are: N2 (87%) in the A1 line at 835 cm⁻¹; N2 (62%) and N1 (36%) in the B2 line at 826 cm⁻¹; N1 (81%) and V (17%) in the A1 line at 610 cm⁻¹. An element's sites are numbered in the structure's order.", "With a least direct gap of only 1.63 eV in r²SCAN, the Raman strengths are rough, and in our test a gap of 1.2 eV gave ZnO the wrong strongest line. They grow fast as a gap narrows, so any error in the gap shows in them, and a laser of 2.33 eV that is near the real gap, or above it, gives other strengths, by resonance.", "Polar modes are given at their transverse frequencies, with only the Raman area that is scattered within about 15 cm⁻¹ of those. Their longitudinal and oblique waves scatter at other frequencies, up to 872 cm⁻¹, and are left out of the lines, the total and the shares."]}, "run_times": {"this_property": ["r²SCAN DFPT Γ-point phonons, permittivity and Born charges with their ground state (12 atoms, 5×5×5 k-mesh, further k-points of its own for the field's response): 2.1 min on 4 vCPUs (Intel Xeon 6975P-C).", "r²SCAN DFPT Raman tensors and χ⁽²⁾ with their ground state (12 atoms, 5×5×5 k-mesh, further k-points of its own for the field's response): 66 s on 16 vCPUs (AMD EPYC).", "Together these used 26 vCPU-minutes."]}}